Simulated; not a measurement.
{"formula": "Y2Hf2O5Se2", "space_group": "I4/mmm", "property": "point defect", "of": {"defect": "Se vacancy"}, "method": {"name": "DD-RSH-CAM supercell at one k-point, with the atoms held where r²SCAN left them after a search in PBEsol, and corrected for its size", "program": "VASP 6.6.1, with our DFT code for the band gap and the permittivities, and pydefect 0.10.1 for the correction", "known_error": "Seven anion vacancies' levels were 0.2 eV from measured ones on average."}, "notes": ["Charges from +2 to 0 were calculated, in a supercell of 99 atoms whose images lie 11.8 Å apart. There, at one mean-value k-point, away from Γ, VASP relaxed five defect structures with PBEsol, and then, with r²SCAN, the best at each charge that the defect held. A relaxation stops, often at its first step in the second functional, once it is predicted to gain under 4 meV more in the first or 8 meV in the second, and that gain is counted. One that runs out of steps may have up to 50 meV left. The size correction (after Kumagai and Oba) uses a static permittivity of 13.2 to 16.7 by axis.", "The remaining notes are on the crystal's structure and ground state.", "The gap in r²SCAN is typically 20 to 30% too narrow, by our tests.", "With spin–orbit coupling a gap in r²SCAN is usually too narrow, so it needn't be nearer the real one than the gap without."], "caution": "Some of these results are doubtful; see the notes after them.", "values": {"host_band_gap_eV": 3.61, "stable_charges": [2, 1, 0], "further_charges_may_be_stable": true, "transition_levels": [{"charges": "+2/+1", "above_valence_band_eV": 1.94, "below_conduction_band_eV": 1.67}, {"charges": "+1/0", "above_valence_band_eV": 2.57, "below_conduction_band_eV": 1.04}]}, "structure": {"cell": {"a": 3.944, "c": 24.362}, "sites": [["Y", "4e", 0, 0, 0.3343], ["Hf", "4e", 0, 0, 0.0796], ["O", "2a", 0, 0, 0], ["O", "8g", 0, 0.5, 0.1031], ["Se", "4e", 0, 0, 0.2065]], "relaxed_in": "r²SCAN", "starting_structure": "a calculated one, made by putting other elements into a structure from the Materials Project or the Crystallography Open Database and relaxing it with the learned potential PET-OMat"}, "ground_state": {"method": "r²SCAN", "program": "our DFT code", "energy_above_hull_meV_per_atom": 35, "magnetic_order": "none"}, "notes_on_the_results": {"notes": ["VASP then ran DD-RSH-CAM on three of the defect's structures and on the perfect cell, with the atoms held. Those are the states that were stable in r²SCAN or might become so, and the hybrid hasn't tested any other charge. The valence-band top is the perfect cell's highest level, moved by r²SCAN's step from its k-point to the true top, and the gap of 3.6 eV is DD-RSH-CAM's by our DFT code. These values leave out spin–orbit coupling, which narrows the ground state's gap by 0.14 eV. DD-RSH-CAM's share of exact exchange falls from 100% at short range to 19% at long range, which is the inverse of the crystal's electronic permittivity, and is half way between at 0.4 Å. Where a band edge is made of d levels whose shell isn't full, DD-RSH-CAM's gap can be far too wide: by 1 to 3 eV in the monoxides from MnO to NiO (Liu et al., 2020, J. Phys.: Condens. Matter 32, 015502). In our tests it is 0.7 eV too wide in TiO₂, whose shell is empty, and in LiCoO₂, whose cobalt has no moment, it is 6.5 eV where HSE06 gives 4.2.", "As the Fermi level rises through the gap, the defect's charge goes from +2 to +1, then 0. (+2/+1) lies 1.94 eV above the valence-band top and 1.67 eV below the conduction-band bottom. (+1/0) lies 2.57 eV above the valence-band top and 1.04 eV below the conduction-band bottom. No negative state was found to be stable in the gap.", "Counting from the valence-band top, the study from r²SCAN's energies, in HSE06's gap of 3.1 eV, has (+2/+1) at 1.48 eV; (+1/0) at 2.11 eV. That puts (+2/+1) 1.62 eV and (+1/0) 0.99 eV below HSE06's conduction-band bottom.", "At a charge of +2, its 5 nearest Y (at first 2.96 to 3.12 Å away) move about 0.15 Å outwards, its nearest Hf (at first 3.09 Å away) moves by under 0.05 Å on average, its 4 nearest O (at first 3.20 Å away) move about 0.15 Å inwards, and its 4 nearest Se (at first 3.50 Å away) move about 0.15 Å inwards. At a charge of +1, with one unpaired electron and 69% of the atoms' spin on four Y and one Hf, its 5 nearest Y (at first 2.96 to 3.12 Å away) move about 0.05 Å outwards, its nearest Hf (at first 3.09 Å away) moves by under 0.05 Å on average, its 4 nearest O (at first 3.20 Å away) move about 0.05 Å inwards, and its 4 nearest Se (at first 3.50 Å away) move about 0.1 Å inwards. At a charge of 0, its 5 nearest Y (at first 2.96 to 3.12 Å away) move by under 0.05 Å on average, its nearest Hf (at first 3.09 Å away) moves about 0.05 Å inwards, its 4 nearest O (at first 3.20 Å away) move by under 0.05 Å on average, and its 4 nearest Se (at first 3.50 Å away) move about 0.05 Å inwards.", "No run was made at a negative charge, since the search stops where PBEsol shows no level of the defect's own for more electrons, so such a state isn't ruled out."]}, "run_times": {"this_property": ["Our DFT code, r²SCAN DFPT permittivity and Born charges with their ground state (11 atoms, 100 k-points, further k-points of its own for the field's response): 57 s on 4 vCPUs (Intel Xeon 6975P-C).", "Our DFT code, RPA@r²SCAN dielectric matrix at one q-point with its ground state (11 atoms, 9 k-points, 790 empty bands, 150 eV screening cutoff): 8 s on 16 vCPUs (AMD EPYC).", "Our DFT code, DD-RSH-CAM single point (11 atoms, 49 k-points): 36 s on 16 vCPUs (AMD EPYC).", "Our DFT code, HSE06 single point (11 atoms, 49 k-points): 27 s on 16 vCPUs (AMD EPYC).", "Our DFT code, r²SCAN single point with band energies (11 atoms, 144 k-points, bands at 4 k-points): 10 s on 4 vCPUs (AMD EPYC).", "Our DFT code, r²SCAN DFPT Γ-point phonons, permittivity and Born charges with their ground state (11 atoms, 100 k-points, further k-points of its own for the field's response): 35 s on 16 vCPUs (AMD EPYC).", "pydefect, finite-size charge corrections, 7 runs: 2 to 3 s each on 4 vCPUs, summing to 16 s.", "Its runs, timed or not, include those on the perfect crystal, and the semilocal search for the defect's structures."]}}